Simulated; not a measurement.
{"formula": "C7H8Cl2Pt", "space_group": "C2/c", "property": "electric field gradients and quadrupole couplings", "method": {"name": "r²SCAN+rVV10", "program": "dft", "known_error": "In our tests on 74 crystals, 83 quadrupole couplings of various elements lay typically 10% from the measured ones, and within 25% four times in five, though small ones can be far off."}, "notes": ["The gradients are for atoms at rest. Vzz is the tensor's principal value of largest size. A coupling is the size of eQVzz/h, for the isotope's tabulated quadrupole moment Q (Stone, IAEA, INDC(NDS)-0833, 2021). A site's number counts its element's sites in the structure's order.", "Spin–orbit coupling is left out, which can move the gradients at and beside Pt. In our tests it moved some heavy elements' by next to nothing, and Bi's in Bi₂Se₃ by over half.", "Our tests had no ²H. Where water or a CH₃, NH₃ or NH₄ group turns, a measured coupling is an average, and can be far smaller.", "The remaining notes are on the crystal's structure and ground state.", "In a crystal of molecules, the gap in r²SCAN+rVV10 was typically 35 to 45% narrower than by G₀W₀ in our tests."], "values": {"sites": {"Pt": {"Vzz_1e21_V_per_m2": null}, "C1": {"Vzz_1e21_V_per_m2": 4.07, "asymmetry": 0.3}, "C2": {"Vzz_1e21_V_per_m2": -1.45, "asymmetry": 0.24}, "C3": {"Vzz_1e21_V_per_m2": 3.82, "asymmetry": 0.27}, "C4": {"Vzz_1e21_V_per_m2": 3.77, "asymmetry": 0.34}, "C5": {"Vzz_1e21_V_per_m2": -1.44, "asymmetry": 0.26}, "C6": {"Vzz_1e21_V_per_m2": 1.47, "asymmetry": 0.48}, "C7": {"Vzz_1e21_V_per_m2": 3.7, "asymmetry": 0.25}, "H1": {"Vzz_1e21_V_per_m2": 2.79, "asymmetry": 0.03, "isotope": "2H", "quadrupole_coupling_size_MHz": 0.193, "highest_NQR_line_MHz": 0.146}, "H2": {"Vzz_1e21_V_per_m2": 2.8, "asymmetry": 0.01, "isotope": "2H", "quadrupole_coupling_size_MHz": 0.193, "highest_NQR_line_MHz": 0.146}, "H3": {"Vzz_1e21_V_per_m2": 2.85, "asymmetry": 0.01, "isotope": "2H", "quadrupole_coupling_size_MHz": 0.197, "highest_NQR_line_MHz": 0.148}, "H4": {"Vzz_1e21_V_per_m2": 2.73, "asymmetry": 0.01, "isotope": "2H", "quadrupole_coupling_size_MHz": 0.188, "highest_NQR_line_MHz": 0.142}, "H5": {"Vzz_1e21_V_per_m2": 2.78, "asymmetry": 0.02, "isotope": "2H", "quadrupole_coupling_size_MHz": 0.192, "highest_NQR_line_MHz": 0.145}, "H6": {"Vzz_1e21_V_per_m2": 2.78, "asymmetry": 0.0, "isotope": "2H", "quadrupole_coupling_size_MHz": 0.192, "highest_NQR_line_MHz": 0.144}, "H7": {"Vzz_1e21_V_per_m2": 2.69, "asymmetry": 0.01, "isotope": "2H", "quadrupole_coupling_size_MHz": 0.186, "highest_NQR_line_MHz": 0.14}, "H8": {"Vzz_1e21_V_per_m2": 2.92, "asymmetry": 0.02, "isotope": "2H", "quadrupole_coupling_size_MHz": 0.202, "highest_NQR_line_MHz": 0.152}, "Cl1": {"Vzz_1e21_V_per_m2": 18.9, "asymmetry": 0.35, "Vzz_axis": "towards a neighbouring Pt", "isotope": "35Cl", "quadrupole_coupling_size_MHz": 37.3, "highest_NQR_line_MHz": 19.1}, "Cl2": {"Vzz_1e21_V_per_m2": 18.7, "asymmetry": 0.33, "Vzz_axis": "towards a neighbouring Pt", "isotope": "35Cl", "quadrupole_coupling_size_MHz": 36.9, "highest_NQR_line_MHz": 18.8}}}, "structure": {"cell": {"a": 12.657, "b": 11.332, "c": 12.533, "beta": 120.67}, "sites": [["Pt", "8f", 0.1398, 0.1414, 0.0412], ["C", "8f", 0.026, 0.2901, 0.9437], ["C", "8f", 0.0352, 0.3509, 0.0579], ["C", "8f", 0.0389, 0.1604, 0.1353], ["C", "8f", 0.0485, 0.1903, 0.5796], ["C", "8f", 0.0858, 0.1906, 0.4803], ["C", "8f", 0.0933, 0.3244, 0.4623], ["C", "8f", 0.1137, 0.26, 0.1588], ["H", "8f", 0.053, 0.3298, 0.8825], ["H", "8f", 0.0559, 0.0867, 0.1972], ["H", "8f", 0.07, 0.4404, 0.0764], ["H", "8f", 0.1006, 0.3464, 0.3813], ["H", "8f", 0.0914, 0.1382, 0.6639], ["H", "8f", 0.1622, 0.1339, 0.4979], ["H", "8f", 0.1666, 0.3683, 0.5446], ["H", "8f", 0.1996, 0.28, 0.2425], ["Cl", "8f", 0.1807, 0.0769, 0.8906], ["Cl", "8f", 0.191, 0.4579, 0.8042]], "relaxed_in": "r²SCAN+rVV10", "starting_structure": "a measured one from the Crystallography Open Database"}, "ground_state": {"method": "r²SCAN+rVV10", "program": "dft", "energy_above_hull_meV_per_atom": 151, "magnetic_order": "none"}, "notes_on_the_results": {"notes": ["In 10²¹ V/m², Vzz comes out as +26.3 (asymmetry 0.28) at Pt. That isn't given as a value, since it's what is left of large parts that cancel, on which our codes have disagreed.", "By Löwdin's projections, Cl1's p orbital along the axis of Vzz holds 1.63 electrons, and the two across it 1.94 each on average; Cl2's p orbital along the axis of Vzz holds 1.63 electrons, and the two across it 1.95 each on average. These counts move charge from anions to cations, so they compare only between sites with like neighbours, and to about 0.03 electron. In our tests such counts followed large changes of a gradient, but not always those of about 10%."]}, "run_times": {"this_property": ["r²SCAN+rVV10 single point with electric field gradients (72 atoms, 63 k-points): 42 s on 16 vCPUs (Intel Xeon).", "r²SCAN+rVV10 single point (72 atoms, 63 k-points): 59 s on 16 vCPUs (Intel Xeon).", "Together these used 27 vCPU-minutes."]}}